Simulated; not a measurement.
{"formula": "Fe2BP3O12", "space_group": "P6_3/m", "property": "relaxed structure and ground state", "method": {"name": "RPBE", "program": "dft", "in_general": "The crystal is relaxed with density functional theory in a plane-wave PAW code, using RPBE, a GGA functional, with spin. DFT starts from a learned potential's guess (PET-MAD or PET-OMat) where that lies near the starting structure, and from the starting structure too where the guess goes far. A few collinear magnetic orders are tried wherever a moment survives, and the relaxation keeps the starting symmetry unless such an order lowers it. All this is at 0 K, for perfectly ordered crystals, without zero-point energy, spin–orbit coupling, a Hubbard U or long-range dispersion forces."}, "structure": {"cell": {"a": 8.255, "c": 7.635}, "sites": [["Fe", "4f", "1/3", "2/3", 0.0434], ["B", "2a", 0, 0, 0.25], ["P", "6h", 0.361, 0.0442, 0.25], ["O", "6h", 0.049, 0.1856, 0.25], ["O", "6h", 0.1282, 0.5175, 0.25], ["O", "12i", 0.161, 0.7236, 0.5821]], "relaxed_in": "RPBE", "starting_structure": "a measured one from the Crystallography Open Database", "before_relaxation": {"space_group": "P6_3/m", "cell": {"a": 8.031, "c": 7.409}, "sites": [["Fe", "4f", "1/3", "2/3", 0.0481], ["B", "2a", 0, 0, 0.25], ["P", "6h", 0.3604, 0.045, 0.25], ["O", "6h", 0.0571, 0.1904, 0.25], ["O", "6h", 0.1263, 0.5214, 0.25], ["O", "12i", 0.1624, 0.7282, 0.5797]]}}, "values": {"volume_Å3_per_atom": 12.52, "density_g_per_cm3": 3.0, "formation_energy_eV_per_atom": -1.825, "band_gap_eV": 1.43, "least_direct_gap_eV": 1.46, "magnetic_order": "antiferromagnetic", "net_spin_moment_μB_per_formula_unit": 0.0, "largest_atomic_spin_moment_μB": 3.8}, "measured": ["Measured at an unlisted temperature: a = 8.031 Å and c = 7.409 Å (Zhang et al., Journal of Solid State Chemistry, 2010; COD 1563586). The relaxed volume is 8.9% larger. In the measured cell, the relaxed fractional coordinates put every atom within 0.06 Å of its measured place."], "notes_on_the_results": {"notes": ["Relaxed Fe₂BP₃O₁₂: space group P6_3/m, 36 atoms in the primitive cell, 12.52 Å³ per atom, 3.00 g/cm³", "Neighbours: Fe has 6 O (3 at 1.96 and 3 at 2.19 Å) [FeO₆ octahedron, uneven bonds, angles 74 to 98°]. B has 3 O at 1.38 Å. P has 4 O (2 at 1.54, 1 at 1.55 and 1 at 1.61 Å). O1 has 1 B at 1.38 Å and 1 P at 1.61 Å (B–O–P 141°). O2 has 1 P at 1.55 Å and 2 Fe at 2.19 Å. O3 has 1 P at 1.54 Å and 1 Fe at 1.96 Å (P–O–Fe 144°). The shortest Fe–Fe distance is 3.15 Å.", "Formation energy: −1.825 eV per atom, from ferromagnetic bcc Fe (space group Im-3m), α-rhombohedral B (space group R-3m), black P (space group Cmce; measured enthalpies usually start from red P or else from white P, which lies higher) and O₂ molecules.", "Magnetism: antiferromagnetic, with no net moment. Spins are opposed in all of the Fe–Fe pairs at 3.15 Å and in all at 4.48 Å. The spins form alternating (111) layers, 1.8 Å apart. The moments within atomic spheres, whose radii are about 0.4 of each atom's shortest bond and so grow with it, are Fe ±3.80, O3 ±0.10 μB.", "This is the lowest state found from 12 collinear starts. On the structure relaxed from parallel spins, rougher runs with fewer k-points give the states these energies in meV per Fe, by the share of Fe–Fe pairs that are opposed: this order (all at 3.15 Å, all at 4.48 Å and none at 4.81 Å), −40; all at 3.15 Å, all at 4.48 Å and 1/3 at 4.81 Å, −34; all at 3.15 Å, all at 4.48 Å and 2/3 at 4.81 Å, −27; none at 3.15 Å, all at 4.48 Å and half at 4.81 Å, −25; parallel, 0. With each relaxed and with the full k-points, this state lies 40 meV per Fe below parallel spins. The list leaves out further states, from −23 up.", "Band gap (RPBE): 1.43 eV, indirect, from a point near k = (0.4, 0.2, 0.4) to Γ. The least direct gap is 1.46 eV, at A. Here k is in the reciprocal axes of the conventional cell."]}, "run_times": {"this_calculation": ["The learned potential PET-OMat, first guess at the structure, which DFT may not use (36 atoms): 12 s on 4 vCPUs (AMD EPYC).", "RPBE single point, 8 runs (36 atoms): from 12 s (3×3×3 k-mesh, light settings) to 43 s (3×3×3 k-mesh, spin-polarised, light settings) on 4 vCPUs (AMD EPYC), summing to 3.5 min.", "RPBE single point, 9 runs (spin-polarised): from 11 s (36 atoms, 5×5×5 k-mesh) to 29 s (72 atoms, 24 k-points, light settings) on 16 vCPUs, summing to 2.9 min.", "RPBE relaxation, 2 runs (36 atoms, spin-polarised): 10 s (3×3×3 k-mesh, 5 steps) and 14 s (4×4×4 k-mesh, 8 steps) on 16 vCPUs (AMD EPYC).", "RPBE single point with band energies, 2 runs (36 atoms, 5×5×5 k-mesh, spin-polarised): 40 s (bands at 40 k-points) and 2.6 min (bands at 52 k-points) on 16 vCPUs (Intel Xeon).", "Together these used 2.0 vCPU-hours."]}}